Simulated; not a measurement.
{"material": "amorphous SiO₂/largely crystalline HfO₂ with an oxide layer of 50% La and 50% Pr", "family": "dipole layers between amorphous silica and largely crystalline hafnia", "design": {"dopant": "Pr", "codopant": "La", "share": 50}, "added_cations_1e14_per_cm2": {"La": 3.63, "Pr": 3.63}, "method": "Learned potentials made this structure. NEP89 quenched the two films, and PET-MAD relaxed them, and then, with every mass set to 25 u, melted the middle of the stack at 5000 K, held it at 3200 K for 4.5 ps, cooled it to 1400 K in 9 ps and then to 100 K, and relaxed it. r²SCAN in our DFT code at 500 eV (PAW, Γ point, dipole correction) then relaxed it for up to 12 steps, towards 0.12 eV/Å. Atoms tagged 0 stayed where the potentials put them, and those tagged 2 moved as one body. The undoped stacks' and crystalline oxides' values were calculated beforehand in our DFT code, with the same PAW files. A threshold shift is the vacuum step of a blank, which is the same stack with a layer of HfO₂, less this stack's. The learned potential is poor for open 4f shells, so it melted La in place of Pr, and only the DFT relaxation tells the two apart. There Pr is trivalent, with its 4f electrons held in the core, so their levels are left out of the gap.", "check_against_measurements": "This method missed its check: for six elements, differences between mean shifts were 0.32 V off, where 0.25 was allowed and predicting no change gives 0.44. That supports a large change's direction, and not its size. The other quantities are unchecked. No measured shift was compared for Pr.", "limits": "There is no silicon channel, gate metal or fixed charge, and the layer was put at the interface by hand. The potentials have no explicit long-range electrostatics. PET-MAD's energies favour large dipoles more than r²SCAN's do, so it probably exaggerates differences between layers. The slab's free faces can set its gap. The melt's height is fixed by an assumed volume for each oxide, which the added thickness mostly repeats.", "note": "This is one small glass. Its step scatters from glass to glass by 0.6 to 1.2 V, depending on the layer, so only the mean of many is a prediction. A state's shares are as our DFT code divides it among the atoms, and another division would give other shares.", "caution": "Some of these results are doubtful; see the notes after them.", "zero_of_the_shifts": "The blank only adds HfO₂ to HfO₂, which should shift nothing, yet its vacuum step lies 0.26 ± 0.05 V from that of the stack with no layer, for an unknown cause. So the zero of these shifts is unsure by about that much, and those from the blank were mostly more negative than the measured ones.", "threshold_shift_of_all_cells_V": {"mean": -0.665, "standard_error": 0.074, "cells": 126, "mean_from_the_stack_with_no_layer": -0.4}, "r2SCAN": {"vacuum_step_hafnia_less_silica_eV": -1.176, "slab_gap_eV": 4.15, "highest_filled_state_shares": {"O": 0.94, "Si": 0.02, "Hf": 0.01, "Pr": 0.02, "La": 0.01}, "lowest_empty_state_shares": {"O": 0.41, "Si": 0.02, "Hf": 0.05, "Pr": 0.24, "La": 0.29}, "threshold_shift_V": -0.679, "largest_force_left_eV_per_angstrom": 0.093, "dopants": {"La": {"effective_coordination_number": 5.72, "oxygen_bond_angstrom": 2.465, "share_of_its_oxygens_on_Si": 0.35, "share_of_its_oxygens_on_Hf": 0.7}, "Pr": {"effective_coordination_number": 5.12, "oxygen_bond_angstrom": 2.412, "share_of_its_oxygens_on_Si": 0.52, "share_of_its_oxygens_on_Hf": 0.61}}, "Si_O_Si_bridges": 42, "oxygens_on_one_Si": 12, "O_O_bonds": 0}, "structure_from_the_learned_potentials": {"cell_angstrom": [10.5, 10.5, 29.0], "elements": "O O O O O O O O O O Si O O Si O Si O Si Si Si O O Si O Si Si O O O O O O O O O Si Si Si Si O O O O Si Si Si Si O O O O O O Si O Si Si Si O Si Si O O O Si O O O O O O O Hf O O Hf O O O Hf Hf O Hf O Hf Hf Hf Hf O Hf O O Hf O O O Hf Hf Hf O O O O O O O O O O O O Hf Hf O Hf Hf O O O Hf O O Hf O O O O O Hf O O O O O O Hf O O Hf O O O O Hf Pr Pr La O O O O La O O La O Pr O Pr O La O O O", "tags": "00000010100110011001011100111000000101111111001101010010101110101011111111121122221111221121212211222221111222121122121111112121212212212211222211111111111111111111", "positions_angstrom": [[5.554, 1.892, 6.051], [6.562, 4.452, 5.543], [10.26, 9.547, 7.489], [0.335, 1.472, 8.607], [4.855, 10.169, 7.416], [3.696, 0.195, 5.075], [8.481, 8.195, 11.191], [0.95, 10.071, 5.162], [8.354, 5.756, 12.24], [6.982, 8.707, 7.517], [5.445, 3.518, 6.346], [8.353, 8.384, 15.512], [4.588, 0.865, 11.37], [2.313, 3.588, 5.979], [0.058, 5.784, 7.754], [3.669, 6.86, 9.377], [2.379, 5.836, 11.9], [0.138, 5.9, 6.14], [1.889, 1.726, 8.211], [2.916, 7.392, 12.099], [4.656, 7.613, 8.321], [3.918, 7.624, 10.811], [1.053, 4.728, 15.205], [7.928, 3.775, 9.618], [2.177, 0.62, 5.535], [10.296, 10.442, 8.817], [6.562, 3.256, 12.062], [1.978, 0.783, 11.798], [8.96, 2.339, 11.644], [8.821, 9.131, 5.458], [3.919, 3.954, 5.888], [5.776, 3.847, 7.935], [0.394, 7.495, 5.79], [2.238, 0.575, 7.144], [6.264, 9.827, 5.275], [6.03, 0.357, 10.746], [7.304, 8.705, 5.903], [3.176, 1.607, 11.018], [0.745, 5.982, 9.211], [10.046, 7.314, 13.123], [8.915, 10.359, 9.674], [6.345, 5.737, 9.845], [3.806, 5.262, 9.818], [2.619, 4.649, 10.782], [7.601, 5.665, 5.986], [6.919, 4.729, 8.74], [8.662, 9.792, 11.198], [3.787, 7.46, 13.424], [7.612, 5.646, 7.608], [2.079, 6.944, 8.976], [9.173, 5.46, 5.539], [10.053, 10.174, 12.054], [2.057, 3.175, 7.527], [10.387, 9.056, 5.946], [0.914, 9.776, 9.854], [5.102, 0.3, 5.932], [6.246, 2.998, 13.733], [5.566, 8.991, 8.281], [1.282, 4.564, 9.868], [1.083, 9.934, 11.458], [7.631, 2.758, 10.852], [7.103, 7.134, 5.449], [7.686, 3.167, 14.485], [1.957, 2.213, 5.113], [9.374, 6.902, 11.702], [1.336, 4.87, 5.629], [5.775, 9.592, 9.769], [5.528, 1.618, 14.288], [3.083, 3.207, 11.416], [10.284, 6.588, 10.37], [2.914, 1.558, 9.436], [7.228, 10.361, 11.794], [3.086, 5.725, 19.761], [1.162, 3.702, 16.503], [8.306, 6.558, 20.102], [1.335, 7.234, 22.392], [4.784, 7.086, 20.244], [6.727, 9.494, 18.214], [8.334, 5.868, 23.868], [10.085, 4.569, 23.497], [4.837, 1.985, 22.395], [4.837, 5.865, 23.864], [10.227, 5.656, 19.802], [0.15, 1.519, 17.971], [0.035, 0.198, 16.458], [4.749, 8.393, 18.412], [6.583, 9.818, 23.494], [6.587, 4.572, 23.495], [1.546, 3.659, 14.034], [6.468, 0.55, 19.581], [6.583, 8.345, 22.103], [9.864, 4.05, 18.669], [1.334, 1.983, 22.397], [1.361, 7.06, 20.284], [1.333, 8.674, 23.918], [8.333, 0.616, 23.872], [1.306, 8.369, 18.59], [10.22, 0.568, 19.771], [10.083, 9.819, 23.495], [3.086, 3.095, 22.111], [10.085, 3.095, 22.109], [8.332, 8.675, 23.914], [4.838, 3.425, 23.922], [3.006, 9.607, 18.127], [4.815, 9.814, 19.894], [4.75, 4.522, 20.073], [1.42, 4.533, 20.074], [4.831, 0.616, 23.867], [10.085, 8.345, 22.105], [3.085, 8.346, 22.105], [3.088, 1.868, 18.172], [8.334, 7.233, 22.39], [1.398, 3.218, 18.492], [4.893, 3.628, 16.5], [4.834, 7.234, 22.391], [3.086, 4.569, 23.497], [1.364, 9.805, 20.042], [1.335, 5.864, 23.866], [6.244, 1.562, 17.843], [6.383, 5.701, 19.798], [9.832, 9.579, 18.472], [1.35, 1.84, 20.226], [8.608, 6.602, 14.465], [9.96, 4.937, 14.89], [8.336, 3.426, 23.922], [8.328, 1.298, 20.121], [10.082, 5.816, 21.91], [6.073, 6.779, 18.104], [8.335, 1.982, 22.397], [4.87, 1.803, 20.176], [1.334, 3.423, 23.925], [3.077, 0.567, 21.911], [7.841, 5.698, 16.267], [3.085, 5.818, 21.911], [10.08, 0.567, 21.912], [3.088, 0.458, 19.693], [4.834, 8.673, 23.918], [6.582, 0.567, 21.911], [4.82, 3.167, 18.469], [4.892, 8.511, 16.312], [1.332, 0.615, 23.869], [6.586, 5.817, 21.908], [6.587, 3.096, 22.108], [3.083, 9.82, 23.496], [3.279, 2.558, 15.204], [8.304, 3.494, 17.007], [8.353, 7.715, 17.715], [6.677, 6.704, 14.05], [3.098, 4.379, 18.246], [6.724, 1.632, 10.063], [8.83, 0.909, 15.718], [9.889, 2.485, 13.678], [5.174, 4.23, 13.908], [3.025, 7.131, 18.205], [6.706, 10.386, 15.882], [0.872, 8.852, 16.564], [5.963, 5.832, 12.025], [2.028, 5.996, 15.369], [2.709, 8.16, 15.404], [6.773, 4.128, 18.616], [5.503, 5.84, 15.829], [10.444, 6.818, 18.21], [1.28, 0.945, 15.169], [1.817, 8.622, 12.084]]}, "structure_after_r2SCAN": {"cell_angstrom": [10.5, 10.5, 29.0], "elements": "O O O O O O O O O O Si O O Si O Si O Si Si Si O O Si O Si Si O O O O O O O O O Si Si Si Si O O O O Si Si Si Si O O O O O O Si O Si Si Si O Si Si O O O Si O O O O O O O Hf O O Hf O O O Hf Hf O Hf O Hf Hf Hf Hf O Hf O O Hf O O O Hf Hf Hf O O O O O O O O O O O O Hf Hf O Hf Hf O O O Hf O O Hf O O O O O Hf O O O O O O Hf O O Hf O O O O Hf Pr Pr La O O O O La O O La O Pr O Pr O La O O O", "tags": "00000010100110011001011100111000000101111111001101010010101110101011111111121122221111221121212211222221111222121122121111112121212212212211222211111111111111111111", "positions_angstrom": [[5.554, 1.892, 6.051], [6.562, 4.452, 5.543], [10.26, 9.547, 7.489], [0.335, 1.472, 8.607], [4.855, 10.169, 7.416], [3.696, 0.195, 5.075], [8.415, 8.251, 11.053], [0.95, 10.071, 5.162], [8.32, 5.831, 12.114], [6.982, 8.707, 7.517], [5.445, 3.518, 6.346], [8.256, 8.814, 15.169], [4.554, 0.856, 11.367], [2.313, 3.588, 5.979], [0.058, 5.784, 7.754], [3.667, 6.865, 9.367], [2.372, 5.922, 11.877], [0.138, 5.9, 6.14], [1.889, 1.726, 8.211], [2.931, 7.45, 12.102], [4.656, 7.613, 8.321], [3.895, 7.678, 10.782], [0.93, 5.174, 14.876], [7.936, 3.776, 9.563], [2.177, 0.62, 5.535], [10.296, 10.442, 8.817], [6.456, 3.418, 11.888], [1.944, 0.812, 11.764], [8.832, 2.316, 11.578], [8.821, 9.131, 5.458], [3.919, 3.954, 5.888], [5.776, 3.847, 7.935], [0.394, 7.495, 5.79], [2.238, 0.575, 7.144], [6.264, 9.827, 5.275], [5.99, 0.374, 10.721], [7.304, 8.705, 5.903], [3.156, 1.623, 11.011], [0.761, 5.986, 9.19], [10.03, 7.446, 12.938], [8.897, 10.422, 9.637], [6.335, 5.809, 9.737], [3.818, 5.284, 9.868], [2.616, 4.681, 10.825], [7.601, 5.665, 5.986], [6.919, 4.729, 8.74], [8.633, 9.843, 11.151], [3.871, 7.52, 13.382], [7.612, 5.646, 7.608], [2.097, 6.926, 8.923], [9.173, 5.46, 5.539], [10.02, 10.176, 12.016], [2.057, 3.175, 7.527], [10.387, 9.056, 5.946], [0.903, 9.749, 9.853], [5.102, 0.3, 5.932], [6.069, 3.316, 13.533], [5.566, 8.991, 8.281], [1.285, 4.587, 9.899], [1.052, 9.96, 11.455], [7.538, 2.786, 10.777], [7.103, 7.134, 5.449], [7.458, 3.567, 14.326], [1.957, 2.213, 5.113], [9.327, 6.971, 11.562], [1.336, 4.87, 5.629], [5.763, 9.59, 9.767], [5.331, 1.955, 14.085], [3.064, 3.219, 11.437], [10.277, 6.65, 10.277], [2.922, 1.576, 9.428], [7.196, 10.405, 11.768], [2.96, 6.326, 19.355], [1.242, 4.155, 16.134], [8.183, 7.13, 19.697], [1.212, 7.832, 21.981], [4.642, 7.699, 19.834], [6.601, 10.042, 17.867], [8.212, 6.466, 23.457], [9.963, 5.167, 23.086], [4.715, 2.583, 21.984], [4.715, 6.464, 23.453], [10.102, 6.203, 19.393], [0.029, 2.081, 17.577], [-0.081, 0.696, 16.118], [4.63, 8.99, 18.024], [6.461, 10.416, 23.083], [6.465, 5.17, 23.084], [1.417, 4.138, 13.683], [6.357, 1.128, 19.187], [6.461, 8.943, 21.691], [9.788, 4.6, 18.248], [1.212, 2.581, 21.985], [1.249, 7.648, 19.876], [1.211, 9.272, 23.506], [8.21, 1.214, 23.461], [1.172, 8.943, 18.213], [10.102, 1.148, 19.37], [9.96, 10.418, 23.084], [2.963, 3.693, 21.7], [9.963, 3.693, 21.698], [8.209, 9.273, 23.503], [4.716, 4.023, 23.51], [2.863, 10.188, 17.732], [4.678, 10.408, 19.495], [4.615, 5.13, 19.716], [1.306, 5.125, 19.694], [4.709, 1.214, 23.456], [9.963, 8.943, 21.694], [2.962, 8.944, 21.694], [3.002, 2.432, 17.752], [8.212, 7.831, 21.979], [1.289, 3.787, 18.133], [4.828, 4.191, 16.174], [4.712, 7.832, 21.979], [2.964, 5.167, 23.086], [1.24, 10.39, 19.655], [1.213, 6.462, 23.454], [6.2, 2.154, 17.478], [6.248, 6.285, 19.41], [9.72, 10.14, 18.091], [1.238, 2.424, 19.822], [8.51, 6.952, 14.275], [9.796, 5.204, 14.739], [8.213, 4.024, 23.511], [8.214, 1.885, 19.717], [9.96, 6.414, 21.498], [5.91, 7.335, 17.704], [8.213, 2.581, 21.986], [4.752, 2.383, 19.784], [1.212, 4.021, 23.514], [2.955, 1.165, 21.5], [7.717, 6.166, 16.028], [2.962, 6.416, 21.5], [9.958, 1.165, 21.501], [2.964, 1.037, 19.292], [4.712, 9.272, 23.507], [6.46, 1.166, 21.5], [4.709, 3.756, 18.13], [4.773, 9.141, 15.926], [1.209, 1.213, 23.458], [6.464, 6.415, 21.496], [6.465, 3.694, 21.697], [2.961, 10.419, 23.084], [3.103, 3.015, 14.942], [8.085, 3.92, 16.714], [8.216, 8.263, 17.379], [6.635, 7.086, 13.752], [2.994, 4.957, 17.89], [6.637, 1.652, 10.003], [8.748, 1.389, 15.34], [9.77, 2.922, 13.506], [4.987, 4.545, 13.582], [2.898, 7.716, 17.738], [6.566, 10.826, 15.447], [0.735, 9.355, 16.184], [5.908, 6.007, 11.871], [1.759, 6.529, 15.018], [2.582, 8.628, 15.118], [6.662, 4.668, 18.351], [5.324, 6.358, 15.47], [10.323, 7.377, 17.832], [1.162, 1.459, 14.836], [1.862, 8.714, 12.165]]}, "notes_on_the_results": {"known_limit": "Where our DFT code holds a lanthanide's 4f shell in the core, it uses pslibrary's PAW files with an added f projector. That projector was set by agreement with VASP, so a repeat in VASP isn't wholly independent. "}, "run_times": ["melt and quench of 2 cells with the learned potential PET-MAD, 64 runs (164 atoms): 2,612 to 6,873 s each on 4 vCPUs (AMD EPYC, Intel Xeon).", "r²SCAN relaxation in our DFT code, 126 runs (164 atoms): 172 to 1,145 s each on 16 vCPUs (AMD EPYC, Intel Xeon).", "HSE06 single point in our DFT code, 4 runs (164 atoms): 485 to 807 s each on 16 vCPUs (AMD EPYC, Intel Xeon)."]}